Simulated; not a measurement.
{"title": "On GaN(0001), with three F for every four top Ga atoms, one Ga atom takes 3 CH₃ in exchange for the surface's halide", "sort": "ligand exchange", "process": "A model of a step in thermal atomic layer etching. Materials and reagents are varied systematically, so this pair needn't be a known or workable etch.", "surface": "GaN(0001), with three F for every four top Ga atoms. The reacting atom is one of the top Ga atoms, chosen for its bonds to F. It starts with 3 N and 3 F as neighbours, of which no F is terminal.", "notation": "Each energy is that of its equation's right side less the left, so it's negative where energy is released. What isn't in square brackets is a gas.", "series": [{"series": "On fluorides and fluorinated surfaces, a metal atom takes 3 CH₃ in exchange for the surface's halide", "what_changes": "the surface", "here": "GaN(0001), with three F for every four top Ga atoms"}, {"series": "On GaN(0001), with three F for every four top Ga atoms, one Ga atom takes 3 of an anionic ligand in exchange for the surface's halide", "what_changes": "the ligand", "here": "CH₃"}, {"series": "On GaN(0001), with three F for every four top Ga atoms, one Ga atom takes one CH₃ after another", "what_changes": "their number", "here": 3}, {"series": "On fluorides and fluorinated surfaces, a metal atom takes as many CH₃ as its valence", "what_changes": "the surface", "here": "GaN(0001), with three F for every four top Ga atoms"}], "method": {"slab": "The slab was cut from the bulk crystal, with 4 bilayers, and H on three in four of the back's N atoms, which fills its bands. The lowest 2 bilayers and those H are held. A search with a learned potential then led to a lower form of its top, which DFT confirmed and relaxed. For this record DFT relaxed all but the 76 held atoms of the slab's 152 (Ga₆₄N₆₄H₁₂F₁₂), in a periodic cell of 12.71 by 12.71 Å at 120° (1.40 nm²) that is 30 Å high.", "dft": "Plane-wave PAW DFT in our DFT code, with a cutoff of 570 eV (around which the plane waves fade out), the Γ point alone, Gaussian smearing of 0.02 eV and a dipole correction. Each gas is one molecule in a box, at the same cutoff. Structures were converged on r²SCAN+rVV10's own forces, to 0.03 eV/Å unless a doubt says otherwise, by our optimiser, in which a learned potential only chooses the next point. Each energy is then a single point with a search for lower electronic states, magnetic ones included. The values in HSE06-D3(BJ), rev-vdW-DF2, RPBE and ωB97M-V are such single points on r²SCAN+rVV10's structures, and not those methods' own minima or saddles. RPBE has no dispersion term, so can put a state that dispersion binds, as it does a large adsorbed molecule, far too high.", "search": "Each changed surface was searched with the potential PET-MAD-S 1.6, learned from r²SCAN without spin, with D3(BJ) added, in 432 to 624 relaxations from random starts, short hot dynamics, ligands placed anew and hops of anions. Only forms in which every ligand is whole and bonded to the reacting atom, and no other metal atom has moved by over 1.6 Å, were counted. Those counts include a deeper search, from new starts and with more moves of anions, for the surface with 2 CH₃ on its Ga atom and 2 F fewer and the surface with 3 CH₃ on its Ga atom and 3 F fewer. Molecules' shapes and spins were searched with the learned potential OrbMol-v2. DFT relaxed the lowest one or few of each, and its own lowest is given. A lower form may exist."}, "known_errors": ["This sort missed our check against the temperatures at which chlorosilanes and TiCl₄ begin to etch fluoride powders, which tests only an order. Over 17 cases, the energy of an atom's whole removal from one flat face in r²SCAN+rVV10 put 28 of 38 like pairs (74%) in the measured order, where the mark was 75% and chance gives 50%. Those cases rest on seven slabs, and no other ligand or sort of surface was tested.", "A search with twice the effort and another seed led DFT to a form of one of the changed surfaces over 0.1 eV lower in 11 of 46 repeated cases (by up to 1.33 eV). Those repeats were made without any deeper search. On halides, slabs with 1.5 to 2.1 times the atoms changed 12 cases' energies by 0.076 eV on average (2.1% of their mean size), and by at most 0.22. VASP, on the same structures and where it found the same total moments, changed 26 cases' energies by 0.035 eV on average (1.3% of their mean size), and by at most 0.18. A finer k-mesh changed 24 cases' energies by 0.007 eV on average (0.2% of their mean size), and by at most 0.08.", "With two or more ligands on the atom, one search alone can miss a far lower form. ", "Molecules and crystals passed our check of the changes between like cases, against measured or tabulated enthalpies, which include the vibrations that these energies lack. r²SCAN+rVV10's mean errors, with their shares of the enthalpies' mean size, were 0.17 eV (5%) for 19 sublimations of halides, 0.10 eV (9%) for 13 gaseous dimers and adducts, 0.31 eV (33%) for 9 gas reactions that each exchange two to four F for Cl (half of it from InF₃ alone) and 0.33 eV (35%) for 4 reactions that form gaseous acetylacetonates. In the first two groups its values mostly lie above the enthalpies. On r²SCAN+rVV10's structures the four shares were 4, 8, 50 and 52% in HSE06-D3(BJ); 11, 10, 39 and 46% in rev-vdW-DF2; 43, 42, 41 and 53% in RPBE; 4, 5, 35 and 24% in ωB97M-V.", "Energies are electronic ones, extrapolated to no smearing, with no zero-point, thermal or entropy terms and no spin–orbit coupling. They hold for this slab and coverage, and the slab's size wasn't varied for this case.", "These are differences between minima. No barrier was calculated, nor any decomposition of the ligands, and each gas is the one written molecule, though some would condense or form larger ones."], "doubts": ["The slab is undoped, so the field of the crystal's spontaneous polarisation isn't screened by carriers."], "values": [{"quantity": "energy to take up the last ligand from its acid", "definition": "[the surface with 2 CH₃ on its Ga atom and 2 F fewer] + CH₄ → [the surface with 3 CH₃ on its Ga atom and 3 F fewer] + HF", "eV": {"r²SCAN+rVV10": 1.86, "HSE06-D3(BJ)": 1.65, "rev-vdW-DF2": 1.66, "RPBE": 1.84, "ωB97M-V": 1.74}, "agreement": "The 4 methods with dispersion agree on the sign, and span 0.21 eV, or 11% of r²SCAN+rVV10's value. RPBE, without dispersion, has the same sign as r²SCAN+rVV10."}, {"quantity": "energy to take up the last ligand from another reagent", "definition": "[the surface with 2 CH₃ on its Ga atom and 2 F fewer] + Al(CH₃)₃ → [the surface with 3 CH₃ on its Ga atom and 3 F fewer] + AlF(CH₃)₂", "eV": {"r²SCAN+rVV10": -0.32, "HSE06-D3(BJ)": -0.38, "rev-vdW-DF2": -0.44, "RPBE": -0.22, "ωB97M-V": -0.38}, "agreement": "The 4 methods with dispersion agree on the sign, and span 0.12 eV, or 38% of r²SCAN+rVV10's value. RPBE, without dispersion, has the same sign as r²SCAN+rVV10."}], "notes": ["In the search for the surface with 2 CH₃ on its Ga atom and 2 F fewer, the learned potential met a form 2.29 eV below its own lowest, in which a ligand was no longer bonded to the reacting atom, and which DFT didn't calculate. That form was passed over, so the state may be metastable.", "With 2 CH₃, the Ga atom has moved 4.7 Å from its site, and is already partly removed, with no bond left to the N of the crystal.", "In the search for the surface with 3 CH₃ on its Ga atom and 3 F fewer, the learned potential met a form 3.14 eV below its own lowest, in which a ligand was no longer bonded to the reacting atom, and which DFT didn't calculate. That form was passed over, so the state may be metastable.", "With 3 CH₃, the Ga atom has moved 4.5 Å from its site, and is already partly removed, with no bond left to the N of the crystal.", "With 3 CH₃, a ligand is mainly bonded to a neighbouring Ga atom."], "states": {"about": "All of these are r²SCAN+rVV10's, unless a key names another method. An atom's number is its place in the cell, and a bonded neighbour is any atom within about 1.3 times the sum of the covalent radii. A slab's gap and edges are those of the whole thin slab at its k-points, surface states and underside included, so they aren't the material's own. The dipole is the whole cell's, and is positive where its positive end is on top. Numbers differ from state to state. Positions are those of the reacting atom, its ligands and their bonded neighbours, or of the atoms around a vacancy, with the vacuum along +z.", "each": [{"state": "the starting surface", "formula": "Ga₆₄N₆₄H₁₂F₁₂", "bonded_neighbours_Å": {"Ga127": "N107 1.98, N111 1.98, N100 1.99, F144 2.08, F147 2.12, F151 2.23"}, "bonds_that_tie_it_to_the_surface_Å": {"Ga127": [1.98, 1.98, 1.99, 2.08, 2.12, 2.23]}, "bader_charges_e": {"Ga127": 1.9}, "gap_eV": {"r²SCAN+rVV10": 2.46, "HSE06-D3(BJ)": 3.31}, "band_edges_from_the_vacuum_eV": {"r²SCAN+rVV10": {"highest_filled": -8.17, "lowest_empty": -5.71}, "HSE06-D3(BJ)": {"highest_filled": -8.77, "lowest_empty": -5.46}}, "dipole_e_Å": -3.0, "positions_Å": "N100 4.76 9.99 14.63; N107 3.06 7.34 14.71; N111 1.66 10.11 14.63; Ga127 3.17 9.15 15.49; F144 3.44 10.85 16.66; F147 4.53 8.06 16.69; F151 1.40 8.51 16.68"}, {"state": "the surface with 2 CH₃ on its Ga atom and 2 F fewer", "formula": "Ga₆₄C₂H₁₈N₆₄F₁₀", "other_starts_relaxed_by_dft_lie_higher_by_eV": [0.02, 0.14, 0.14, 0.17, 0.54], "bonded_neighbours_Å": {"Ga127": "C151 1.91, C155 1.96, F145 1.97, F144 1.99"}, "bonds_that_tie_it_to_the_surface_Å": {"Ga127": [1.97, 1.99]}, "ligands'_bonds_to_metal_atoms_Å": ["CH₃: C151–Ga127 1.91", "CH₃: C155–Ga120 2.52, C155–Ga127 1.96"], "rise_from_its_starting_place_Å": 2.85, "bader_charges_e": {"Ga127": 1.55, "C151": -0.41, "C155": -0.5, "sum over the ligands": -0.63}, "gap_eV": {"r²SCAN+rVV10": 1.58, "HSE06-D3(BJ)": 2.44}, "dipole_e_Å": -2.61}, {"state": "the surface with 3 CH₃ on its Ga atom and 3 F fewer", "formula": "Ga₆₄C₃H₂₁N₆₄F₉", "other_starts_relaxed_by_dft_lie_higher_by_eV": [0.0, 0.08, 0.09, 0.51, 0.72, 0.74], "bonded_neighbours_Å": {"Ga127": "C154 1.92, C150 1.94, F144 1.94"}, "bonds_that_tie_it_to_the_surface_Å": {"Ga127": [1.94]}, "ligands'_bonds_to_metal_atoms_Å": ["CH₃: C150–Ga127 1.94", "CH₃: C154–Ga127 1.92", "CH₃: C158–Ga122 1.98, C158–Ga127 2.58"], "rise_from_its_starting_place_Å": 3.03, "bader_charges_e": {"Ga127": 1.46, "C150": -0.48, "C154": -0.41, "C158": -0.51, "sum over the ligands": -0.96}, "gap_eV": {"r²SCAN+rVV10": 1.62, "HSE06-D3(BJ)": 2.48}, "band_edges_from_the_vacuum_eV": {"r²SCAN+rVV10": {"highest_filled": -6.31, "lowest_empty": -4.69}, "HSE06-D3(BJ)": {"highest_filled": -6.95, "lowest_empty": -4.46}}, "dipole_e_Å": -2.26, "positions_Å": "Ga122 7.95 11.92 15.51; Ga127 6.15 10.51 18.51; F144 6.31 9.16 17.13; C150 4.73 11.63 17.81; H151 4.06 11.01 17.20; H152 4.09 12.07 18.57; H153 5.17 12.50 17.30; C154 6.96 9.69 20.05; H155 7.17 10.42 20.82; H156 6.29 8.93 20.45; H157 7.89 9.21 19.73; C158 8.06 11.91 17.48; H159 8.14 10.87 17.83; H160 9.02 12.32 17.79; H161 7.30 12.54 17.95"}, {"state": "CH₄", "formula": "CH₄", "bonded_neighbours_Å": {"H1": "C2 1.09"}, "bader_charges_e": {"H1": -0.01, "C2": 0.02}}, {"state": "HF", "formula": "HF", "bonded_neighbours_Å": {"H1": "F2 0.92"}, "bader_charges_e": {"H1": 0.72, "F2": -0.72}}, {"state": "Al(CH₃)₃", "formula": "AlC₃H₉", "bonded_neighbours_Å": {"Al1": "C2 1.95, C10 1.95, C6 1.95"}, "bader_charges_e": {"Al1": 2.35, "C10": -0.75}}, {"state": "AlF(CH₃)₂", "formula": "AlC₂H₆F", "bonded_neighbours_Å": {"Al1": "F2 1.66, C3 1.94, C7 1.94"}, "bader_charges_e": {"Al1": 2.41, "F2": -0.89, "C7": -0.77}}]}, "run_times": ["r²SCAN+rVV10 relaxation in our DFT code, with the learned potential PET-MAD choosing the steps, 14 runs (152 to 161 atoms): 86 to 967 s each on 16 vCPUs (AMD EPYC, Intel Xeon).", "r²SCAN+rVV10 single point in our DFT code, with a search for lower electronic states, 14 runs (152 to 161 atoms): 97 to 665 s each on 16 vCPUs (AMD EPYC, Intel Xeon, Intel Xeon 6975P-C).", "search for low forms with the learned potential PET-MAD and D3(BJ), 6 runs (152 to 161 atoms): 1,509 to 4,835 s each on 16 vCPUs (AMD EPYC, Intel Xeon).", "rev-vdW-DF2 single point in our DFT code, with a search for lower electronic states, 3 runs (152 to 161 atoms): 170 to 192 s each on 16 vCPUs (Intel Xeon).", "RPBE single point in our DFT code, with a search for lower electronic states, 3 runs (152 to 161 atoms): 93 to 295 s each on 16 vCPUs (AMD EPYC, Intel Xeon).", "HSE06-D3(BJ) single point in our DFT code, with a search for lower electronic states (152 atoms): 371 s on 16 vCPUs (AMD EPYC).", "ωB97M-V single point in our DFT code, with a search for lower electronic states (152 atoms): 1,435 s on 16 vCPUs (Intel Xeon).", "HSE06-D3(BJ) single point in our DFT code, with a search for lower electronic states, 2 runs (158 to 161 atoms): 19 to 21 s each on one H100.", "ωB97M-V single point in our DFT code, with a search for lower electronic states, 2 runs (158 to 161 atoms): 39 to 45 s each on one H100.", "search for a molecule's low forms with the learned potential OrbMol-v2, 4 runs (2 to 13 atoms): 12 to 18 s each on 8 vCPUs (AMD EPYC).", "r²SCAN+rVV10 relaxation of a molecule in our DFT code, with the learned potential OrbMol-v2 choosing the steps, 4 runs (2 to 13 atoms): 12 to 28 s each on 16 vCPUs (AMD EPYC).", "r²SCAN+rVV10 single point of a molecule in our DFT code, with a search for lower electronic states, 4 runs (2 to 13 atoms): 32 to 50 s each on 8 vCPUs (AMD EPYC).", "rev-vdW-DF2 single point of a molecule in our DFT code, with a search for lower electronic states, 4 runs (2 to 13 atoms): 18 to 33 s each on 8 vCPUs (AMD EPYC).", "RPBE single point of a molecule in our DFT code, with a search for lower electronic states, 4 runs (2 to 13 atoms): 9 to 19 s each on 8 vCPUs (AMD EPYC).", "HSE06-D3(BJ) single point of a molecule in our DFT code, with a search for lower electronic states, 4 runs (2 to 13 atoms): 19 to 41 s each on 8 vCPUs (AMD EPYC).", "ωB97M-V single point of a molecule in our DFT code, with a search for lower electronic states, 2 runs (2 to 5 atoms): 66 to 72 s each on 8 vCPUs (AMD EPYC).", "a run of our DFT code that needed more memory, 2 runs (10 to 13 atoms): 31 to 49 s each on 8 vCPUs (AMD EPYC).", "ωB97M-V single point of a molecule in our DFT code, with a search for lower electronic states, 2 runs (10 to 13 atoms): 19 s each on one H200."]}